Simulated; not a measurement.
{"formula": "Rb3AlO3", "space_group": "C2/m", "property": "elastic stiffness", "method": {"name": "r²SCAN, from the stresses under strains of about 1% with the atoms relaxed, at 0 K", "program": "dft", "known_error": "In our tests of r²SCAN on semiconductors and insulators without moments, the bulk modulus was typically 6% from the measured one (167 crystals), and the shear modulus 4%, mostly too high (57)."}, "notes": ["The constants are the independent ones, in Voigt's notation, with x along a and y in the plane of a and b.", "The first three moduli are a polycrystal's, as Hill's means of Reuss's and Voigt's bounds, and they give the sound speeds and the Debye temperature. The hydrostatic bulk modulus is a single crystal's, in the limit of zero pressure. The minimum conductivity is Cahill's estimate of what vibrations alone would carry in the same solid fully disordered, at high temperature, and isn't the crystal's.", "An elastically stable crystal can still have unstable vibrations.", "The remaining notes are on the crystal's structure and ground state.", "The gap in r²SCAN is typically 20 to 30% too narrow, by our tests."], "caution": "Some of these results are doubtful; see the notes after them.", "values": {"bulk_modulus_GPa": 41.7, "shear_modulus_GPa": 13.7, "young_modulus_GPa": 37.1, "poisson_ratio": 0.35, "elastically_stable": true, "elastic_constants_GPa": {"C11": 79.6, "C12": 19.6, "C13": 48.1, "C22": 63.2, "C23": 23.5, "C33": 58.9, "C44": 14.9, "C55": 27.8, "C66": 10.6, "C15": -2.6, "C25": -0.9, "C35": 5.4, "C46": 9.1}, "density_g_per_cm3": 4.04, "hydrostatic_bulk_modulus_GPa": 40.8, "bulk_modulus_bounds_GPa": [40.8, 42.7], "shear_modulus_bounds_GPa": [9.4, 18.0], "universal_anisotropy_index": 4.6, "bulk_over_shear_modulus": 3.04, "young_moduli_along_x_y_z_GPa": [38.5, 53.5, 25.7], "linear_compressibilities_along_x_y_z_per_TPa": [4.26, 11.1, 9.18], "longitudinal_sound_speed_km_per_s": 3.85, "transverse_sound_speed_km_per_s": 1.84, "mean_sound_speed_km_per_s": 2.07, "debye_temperature_K": 229, "minimum_lattice_thermal_conductivity_W_per_m_K": 0.58}, "structure": {"cell": {"a": 7.27, "b": 11.414, "c": 6.773, "beta": 104.38}, "sites": [["Rb", "4g", 0, 0.1974, 0], ["Rb", "4h", 0, 0.268, 0.5], ["Rb", "4i", 0.3701, 0, 0.1528], ["Al", "4i", 0.1566, 0, 0.6457], ["O", "4i", 0.0979, 0, 0.3662], ["O", "8j", 0.226, 0.3735, 0.2387]], "relaxed_in": "r²SCAN", "starting_structure": "a calculated one from the Materials Project"}, "ground_state": {"method": "r²SCAN", "program": "dft", "energy_above_hull_meV_per_atom": 0, "magnetic_order": "none"}, "notes_on_the_results": {"notes": ["The crystal is so anisotropic that its polycrystal's shear modulus, and what follows from that, is only a rough guide.", "The remaining notes are on the crystal's structure and ground state.", "Learned potentials relaxed some other structures of this formula and put them higher, and DFT didn't calculate them, so one may still be lower."]}, "run_times": {"this_property": ["r²SCAN relaxation in a fixed cell for the elastic constants, 9 runs (14 atoms, 84 k-points): from 26 s to 79 s (both of those: 4 steps) on 4 vCPUs (Intel Xeon), summing to 7.8 min."]}}